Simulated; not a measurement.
{"formula": "Na4Ce3MnSe8", "space_group": "R-3m", "property": "relaxed structure and formation energy", "method": {"name": "r²SCAN+rVV10", "program": "dft", "known_error": "On compounds with a large volume per atom in our tests, it missed measured formation enthalpies by 0.06 eV per atom and volumes by 1.7% on average. Its competing phases and elements may have used any of our builds. Put on one zero, their energies agreed within 0.13 meV per atom in nine of ten, but about one magnetic run in fifty ended in another state."}, "notes": ["A learned potential took the relaxation's first steps, and DFT finished it. No distortion of lower symmetry was looked for, except any that an order of spins or orbitals brings, so the crystal may be unstable against one.", "The hull is built from a list of measured and predicted phases of these elements, in the same method. Most of those were relaxed by a learned potential and then loosely by DFT, which in a few left the potential's cell as it was.", "In our tests the cohesive energies of 22 transition metals missed by 0.4 eV per atom on average, and a compound carries its elements' errors in proportion.", "The states at the Fermi level are averaged over about 0.1 eV.", "A label such as Na1 counts that element's sites, in the structure's order.", "The formation energy is relative to bcc Na, fcc Ce, antiferromagnetic δ-Mn (lower in r²SCAN+rVV10 than its usual form) and trigonal Se.", "Our list of phases has no other structure of this formula, so none was compared.", "r²SCAN leaves the 4f electron of trivalent Ce at the Fermi level, which can make an insulator a metal. A partly filled 4f shell has several states in r²SCAN, and a calculation can end in one that is up to 0.1 eV per atom above the lowest.", "Without a U, r²SCAN+rVV10 can turn an insulating sulfide or selenide with moments into a metal, as r²SCAN did GaV₄S₈ in our tests, though most such metals had no gap in HSE06 either.", "r²SCAN+rVV10 can give a metal moments that are too large, or that the real one lacks, and can choose the wrong order.", "The moment on Ce is the spin alone, without the orbital moment, which opposes the spin and is usually larger."], "caution": "Some of these results are doubtful; see the notes after them.", "structure": {"cell": {"a": 8.341, "c": 20.536}, "sites": [["Na", "3a", 0, 0, 0], ["Na", "9e", 0.5, 0, 0], ["Ce", "9d", 0.5, 0, 0.5], ["Mn", "3b", 0, 0, 0.5], ["Se", "6c", 0, 0, 0.2473], ["Se", "18h", 0.1614, 0.8386, 0.577]], "relaxed_in": "r²SCAN+rVV10", "before_relaxation": {"source": "a calculated one from the Alexandria database", "space_group": "R-3m", "cell": {"a": 8.394, "c": 20.852}, "sites": [["Na", "3a", 0, 0, 0], ["Na", "9e", 0.5, 0, 0], ["Ce", "9d", 0.5, 0, 0.5], ["Mn", "3b", 0, 0, 0.5], ["Se", "6c", 0, 0, 0.246], ["Se", "18h", 0.1609, 0.8391, 0.5756]]}}, "values": {"formation_energy_eV_per_atom": -1.701, "energy_above_hull_meV_per_atom": 14, "cohesive_energy_eV_per_atom": 4.37, "band_gap_eV": 0.0, "states_at_fermi_level_per_eV_per_atom": 0.88, "unenhanced_sommerfeld_coefficient_mJ_per_K2_per_mol_of_atoms": 2.07, "density_g_per_cm3": 4.83, "volume_Å3_per_atom": 25.78, "magnetic_order": "ferromagnetic", "kind_of_order_is_decided_in_this_method": false, "net_moment_μB_per_formula_unit": 7.0, "dimensions_of_bonding": 3, "is_polar": false, "nearest_neighbours_Å": {"Mn–Se": 2.82, "Ce–Se": 2.91, "Na–Se": 2.99}, "neighbours": {"Na1": "6 Se at 3.09 Å [NaSe₆ octahedron]", "Na2": "6 Se (2 at 2.99 and 4 at 3.00 Å) [NaSe₆ octahedron, angles 85 to 95°]", "Ce": "6 Se (4 at 2.91 and 2 at 2.92 Å) [CeSe₆ octahedron, angles 85 to 95°]", "Mn": "6 Se at 2.82 Å [MnSe₆ octahedron]", "Se1": "3 Ce at 2.92 Å and 3 Na at 2.99 Å", "Se2": "1 Mn at 2.82 Å, 2 Ce at 2.91 Å and 3 Na (2 at 3.00 and 1 at 3.09 Å)"}, "lowest_mixture_of_other_formulas": [{"formula": "NaCeSe2", "space_group": "R-3m", "share_of_atoms": 0.625, "formation_energy_eV_per_atom": -1.948, "structure_is_from": "the Materials Project"}, {"formula": "Na2CeSe3", "space_group": "C2/m", "share_of_atoms": 0.188, "formation_energy_eV_per_atom": -1.663, "structure_is_from": "Alexandria"}, {"formula": "NaMn2Se3", "space_group": "P-3m1", "share_of_atoms": 0.188, "formation_energy_eV_per_atom": -0.994, "structure_is_by_analogy": true}], "energy_above_that_mixture_meV_per_atom": 14}, "notes_on_the_results": {"notes": ["Another state ties with parallel spins, which are shown by convention.", "Through its 6 Se, Na1 shares edges with 6 Na and 6 Ce, and corners with 6 Mn. Through its 6 Se, Na2 shares edges with 6 Na, 4 Ce and 2 Mn, and corners with 6 Ce. Through its 6 Se, Ce shares edges with 6 Na, 4 Ce and 2 Mn, and corners with 6 Na. Through its 6 Se, Mn shares edges with 6 Na and 6 Ce, and corners with 6 Na.", "The magnetic order is undecided, since the lowest states are too close to rank with confidence.", "Any gap is under 0.05 eV. Its Fermi level lies less than 0.1 eV below a gap of about 0.7 eV, with 1 hole between them for every 16 atoms."]}, "run_times": {"relaxation_and_ground_state": ["The learned potential PET-OMat, first guess at the structure, which DFT may not use (16 atoms): 8 s on 4 vCPUs (AMD EPYC).", "r²SCAN+rVV10 single point, 2 runs (16 atoms, 3×3×3 k-mesh, spin-polarised): 2.6 min (light settings) and 3.3 min on 4 vCPUs (Intel Xeon).", "r²SCAN+rVV10 single point, 7 runs (spin-polarised): from 38 s (16 atoms, 108 k-points, light settings) to 6.8 min (16 atoms, 8×8×8 k-mesh) on 16 vCPUs, summing to 18 min.", "r²SCAN+rVV10 relaxation (16 atoms, 98 k-points, spin-polarised, 6 steps): 4.7 min on 16 vCPUs (Intel Xeon).", "r²SCAN+rVV10 single point, 6 runs (16 atoms, spin-polarised, light settings): from 13 s (3×3×3 k-mesh) to 51 s (108 k-points) on 16 vCPUs, summing to 2.2 min.", "r²SCAN+rVV10 single point with band energies, 2 runs (16 atoms, 8×8×8 k-mesh, spin-polarised): 4.0 min (bands at 65 k-points) and 8.8 min (bands at 31 k-points) on 16 vCPUs.", "Together these used 10 vCPU-hours."]}}